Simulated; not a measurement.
{"formula": "Bi(SeO3)Cl", "space_group": "Pnma", "property": "Bader charges", "method": {"name": "r²SCAN, with Bader's analysis of the density", "program": "our DFT code", "known_error": "In our tests on over 100 crystals, our DFT code's and VASP's mean charges of an element differed by 0.01 e in the median, and by about 0.3 e at most, in perchlorates, where our DFT code's match a calculation with all the electrons."}, "notes": ["A Bader charge is not an oxidation state: in a salt it's usually smaller, and in an alloy it also counts how the atoms share the space.", "Our own script averages the atoms' charges, and gives any maximum of the density on a bond between two like atoms of a non-metal or metalloid to those atoms.", "The values leave out spin–orbit coupling.", "The remaining notes are on the crystal's structure and ground state.", "With spin–orbit coupling a gap in r²SCAN is usually too narrow, so it needn't be nearer the real one than the gap without."], "structure": {"cell": {"a": 11.904, "b": 5.336, "c": 7.006}, "sites": [["Bi", "4c", 0.0497, 0.25, 0.2049], ["Se", "4c", 0.2886, 0.25, 0.5131], ["Cl", "4c", 0.4395, 0.25, 0.8913], ["O", "4c", 0.2302, 0.25, 0.2923], ["O", "8d", 0.1166, 0.5112, 0.976]], "relaxed_in": "r²SCAN", "starting_structure": "a measured one from the Crystallography Open Database"}, "values": {"mean_charges_e": {"Bi": 2.03, "Se": 2.1, "Cl": -0.7, "O": -1.14}, "mean_basin_volumes_Å3": {"Bi": 18.6, "Se": 17.1, "Cl": 30.4, "O": 15.1}}, "ground_state": {"method": "r²SCAN", "program": "our DFT code", "energy_above_hull_meV_per_atom": 0, "magnetic_order": "none"}, "notes_on_the_results": {"notes": ["The remaining notes are on the crystal's structure and ground state.", "The crystal's relaxation began in space group Pna2_1 with 24 atoms in the primitive cell, and ended within 0.03 Å of the higher symmetry of space group Pnma.", "Without spin–orbit coupling, a wide gap in r²SCAN of an oxide of Bi is typically within about 10% of the measured edge of absorption."]}, "run_times": {"this_property": ["Our DFT code, r²SCAN single point with Bader charges (24 atoms, 108 k-points): 24 s on 16 vCPUs (AMD EPYC)."]}}